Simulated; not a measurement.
{"series": "Capture at the (-1/-2) level of Sn_Ge in SiGe, ordered as zinc blende (the real alloy is random), alone and with a neighbouring defect", "what_changes": "the neighbour", "about": "These values are gathered from the members' own records, and the series may have further members that aren't given here. A pair of members is compared in the methods that have both. The methods disagree on it if two put it in opposite orders, each by more than any stated margin, and it's otherwise too close to tell if one is within that margin. Signs are counted likewise. A percentage is null where the mean size is within the margin. Agreement between methods doesn't show that they're right.", "quantities": [{"quantity": "the level above the valence band, in eV", "methods_and_checks": ["DFT, in supercells of 120 to 224 sites, with the screened hybrid HSE06, r²SCAN with 1/ε∞ of exact exchange (DD-r²SCAN), the middle-range hybrid HISS and plain r²SCAN. Each has its own band edges and its own curves, along the line between the two charges' minima. A small v is a vacancy. HSE06's levels passed their lab check, missing 55 measured ones, mostly in Si, Ge and GaN, by 0.13 eV on average (10% of the gap), while HISS's and r²SCAN's failed it. HSE06's differences within a host missed by 0.14 eV, nearly their own mean size, its only three in oxides were about 0.4 eV too shallow, and no gate oxide or silicon nitride was checked."], "members": [{"member": "Sn_Ge–v_Ge", "note": "Its own record has further notes. The search for starts, in HSE06 or r²SCAN, met a state well under its own lowest Sn_Ge–v_Ge(-1), at this charge or another, in which the host had rearranged further or another defect had formed. That state wasn't taken as a start. The search for starts, in HSE06 or r²SCAN, met a state well under its own lowest Sn_Ge–v_Ge(-2), at this charge or another, in which the host had rearranged further or another defect had formed. That state wasn't taken as a start.", "HSE06": 0.99, "DD-r²SCAN": 0.95, "HISS": 1.23, "r²SCAN": 0.77}, {"member": "Sn_Ge–v_Si", "note": "Its own record has further notes. In Sn_Ge–v_Si(-2), Sn has left its site.", "HSE06": 0.64, "DD-r²SCAN": 0.64, "HISS": 0.86, "r²SCAN": 0.52}], "agreement": {"margin": 0.03, "all methods": {"on_each_member's_sign": {"agree": 2, "disagree": 0}, "on_each_pair's_order": {"agree": 1, "disagree": 0}}, "DD-r²SCAN against HSE06": {"on_each_member's_sign": {"agree": 2, "disagree": 0}, "on_each_pair's_order": {"agree": 1, "disagree": 0}, "mean_difference": -0.02, "mean_absolute_difference_as_percent_of_the_mean_size": 2.5, "mean_absolute_difference_in_changes_between_members_as_percent_of_their_mean_size": 11.4}, "HISS against HSE06": {"on_each_member's_sign": {"agree": 2, "disagree": 0}, "on_each_pair's_order": {"agree": 1, "disagree": 0}, "mean_difference": 0.23, "mean_absolute_difference_as_percent_of_the_mean_size": 28.2, "mean_absolute_difference_in_changes_between_members_as_percent_of_their_mean_size": 5.7}, "r²SCAN against HSE06": {"on_each_member's_sign": {"agree": 2, "disagree": 0}, "on_each_pair's_order": {"agree": 1, "disagree": 0}, "mean_difference": -0.17, "mean_absolute_difference_as_percent_of_the_mean_size": 20.9, "mean_absolute_difference_in_changes_between_members_as_percent_of_their_mean_size": 28.6}}}, {"quantity": "the mean of the two charges' relaxation energies, in eV", "methods_and_checks": ["DFT, in supercells of 120 to 224 sites, with the screened hybrid HSE06, r²SCAN with 1/ε∞ of exact exchange (DD-r²SCAN), the middle-range hybrid HISS and plain r²SCAN. Each has its own band edges and its own curves, along the line between the two charges' minima. A small v is a vacancy. These missed their lab check: 20 in HSE06, mostly in GaN, were too large by 0.17 eV on average (53% of their mean), as an offset and not a factor, though changes within a host were good to 28%."], "members": [{"member": "Sn_Ge–v_Ge", "note": "Its own record has further notes.", "HSE06": 0.17, "DD-r²SCAN": 0.16, "HISS": 0.2, "r²SCAN": 0.13}, {"member": "Sn_Ge–v_Si", "note": "Its own record has further notes. In Sn_Ge–v_Si(-2), Sn has left its site.", "HSE06": 0.06, "DD-r²SCAN": 0.06, "HISS": 0.2, "r²SCAN": 0.03}], "agreement": {"margin": 0.03, "all methods": {"on_each_member's_sign": {"agree": 1, "disagree": 0, "too_close_to_tell": 1}, "on_each_pair's_order": {"agree": 0, "disagree": 0, "too_close_to_tell": 1}}, "DD-r²SCAN against HSE06": {"on_each_member's_sign": {"agree": 2, "disagree": 0}, "on_each_pair's_order": {"agree": 1, "disagree": 0}, "mean_difference": -0.005, "mean_absolute_difference_as_percent_of_the_mean_size": 4.3, "mean_absolute_difference_in_changes_between_members_as_percent_of_their_mean_size": 9.1}, "HISS against HSE06": {"on_each_member's_sign": {"agree": 2, "disagree": 0}, "on_each_pair's_order": {"agree": 0, "disagree": 0, "too_close_to_tell": 1}, "mean_difference": 0.085, "mean_absolute_difference_as_percent_of_the_mean_size": 73.9, "mean_absolute_difference_in_changes_between_members_as_percent_of_their_mean_size": 100.0}, "r²SCAN against HSE06": {"on_each_member's_sign": {"agree": 1, "disagree": 0, "too_close_to_tell": 1}, "on_each_pair's_order": {"agree": 1, "disagree": 0}, "mean_difference": -0.035, "mean_absolute_difference_as_percent_of_the_mean_size": 30.4, "mean_absolute_difference_in_changes_between_members_as_percent_of_their_mean_size": 9.1}}}, {"quantity": "the classical barrier to capturing an electron, in eV, where the level is in the gap and the curves give one under 2.5", "methods_and_checks": ["DFT, in supercells of 120 to 224 sites, with the screened hybrid HSE06, r²SCAN with 1/ε∞ of exact exchange (DD-r²SCAN), the middle-range hybrid HISS and plain r²SCAN. Each has its own band edges and its own curves, along the line between the two charges' minima. A small v is a vacancy. These missed their lab check: half of 16 in HSE06 were 0.12 to 2.3 eV where the measured activation energy is under 0.09, so a high one doesn't show that the real capture is slow."], "members": [{"member": "Sn_Ge–v_Ge", "note": "Its own record has further notes.", "HSE06": 0.01, "DD-r²SCAN": 0.0, "HISS": 0.01, "r²SCAN": 0.03}, {"member": "Sn_Ge–v_Si", "note": "Its own record has further notes. In Sn_Ge–v_Si(-2), Sn has left its site. HISS's rests on an extended curve.", "HISS": 0.03}]}]}